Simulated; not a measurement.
{"formula": "Ba2La2MnW2O12", "space_group": "R-3m", "property": "Raman spectrum", "method": {"name": "harmonic modes at Γ, from force constants by displacements in r²SCAN+U, and Raman tensors by perturbation theory in PBEsol, with Placzek's formula for a powder's areas at 532 nm and 300 K, off resonance", "program": "The DFT code, with our own scripts for the modes, their symmetries and their areas", "known_error": "In our tests on 11 magnets with a gap, ten of them with a U, half of 62 measured Raman lines were met within 1.2%, and nine in ten within 3.8%; none of those crystals had an imaginary mode at Γ."}, "notes": ["Strongest means of largest area. Widths aren't calculated, and a narrow line may stand taller.", "At third order the DFT code takes a magnet only in a GGA without a U, whose gap is usually far too narrow, and the response may then be several times too large. So the lines' areas, the permittivity and any longitudinal frequency are unsettled, and nothing that rests on them counts as a value.", "A mode whose frequency is imaginary or zero has no Raman strength.", "Only a few kinds of bond are examined in naming a mode's motion, so it may also stretch others.", "The magnetic order has less symmetry than the atoms, and the modes are averaged over its domains, so any splitting that it causes is left out.", "Scattering by magnons is left out.", "A negative frequency is an imaginary one.", "The values leave out spin–orbit coupling.", "The remaining notes are on the crystal's structure and ground state.", "In our tests on oxides of divalent Mn or Ni, the gap in r²SCAN with a U was mostly too narrow, by up to 1.8 eV.", "r²SCAN+U can choose the wrong magnetic order, or give one to a crystal that really has none."], "caution": "Some of these results are doubtful; see the notes after them.", "values": {"lines_allowed_by_symmetry": 16, "strongest_line_cm-1": null, "strongest_line_percent_of_area": null, "strongest_line_efficiency_1e-9_per_cm_per_sr": null, "total_efficiency_1e-9_per_cm_per_sr": null, "lines": [{"frequency_cm-1": -125, "symmetry": "Eg", "area_percent_of_strongest": null, "kinetic_energy_and_motion": "O 87%; turns WO₆ groups"}, {"frequency_cm-1": 63, "symmetry": "Eg", "area_percent_of_strongest": null, "kinetic_energy_and_motion": "La 80%"}, {"frequency_cm-1": 91, "symmetry": "A1g", "area_percent_of_strongest": null, "kinetic_energy_and_motion": "Ba 43%, La 40%, W 17%"}, {"frequency_cm-1": 99, "symmetry": "A1g", "area_percent_of_strongest": null, "kinetic_energy_and_motion": "Ba 53%, La 45%"}, {"frequency_cm-1": 99, "symmetry": "Eg", "area_percent_of_strongest": null, "kinetic_energy_and_motion": "Ba 47%, W 28%, O 22%"}, {"frequency_cm-1": 129, "symmetry": "Eg", "area_percent_of_strongest": null, "kinetic_energy_and_motion": "Ba 51%, W 28%, O 21%"}, {"frequency_cm-1": 160, "symmetry": "A1g", "area_percent_of_strongest": null, "kinetic_energy_and_motion": "W 66%, O 16%; shifts WO₆ groups"}, {"frequency_cm-1": 238, "symmetry": "Eg", "area_percent_of_strongest": null, "kinetic_energy_and_motion": "O 95%; bends WO₆ groups"}, {"frequency_cm-1": 299, "symmetry": "Eg", "area_percent_of_strongest": null, "kinetic_energy_and_motion": "O 75%, W 20%; bends WO₆ groups"}, {"frequency_cm-1": 406, "symmetry": "A1g", "area_percent_of_strongest": null, "kinetic_energy_and_motion": "O 94%; bends WO₆ groups"}, {"frequency_cm-1": 420, "symmetry": "Eg", "area_percent_of_strongest": null, "kinetic_energy_and_motion": "O 99%; bends WO₆ groups"}, {"frequency_cm-1": 440, "symmetry": "A1g", "area_percent_of_strongest": null, "kinetic_energy_and_motion": "O 95%; bends WO₆ groups"}, {"frequency_cm-1": 541, "symmetry": "Eg", "area_percent_of_strongest": null, "kinetic_energy_and_motion": "O 100%; stretches W–O antisymmetrically"}, {"frequency_cm-1": 673, "symmetry": "Eg", "area_percent_of_strongest": null, "kinetic_energy_and_motion": "O 94%; stretches W–O antisymmetrically"}, {"frequency_cm-1": 730, "symmetry": "A1g", "area_percent_of_strongest": null, "kinetic_energy_and_motion": "O 95%; stretches W–O antisymmetrically"}, {"frequency_cm-1": 845, "symmetry": "A1g", "area_percent_of_strongest": null, "kinetic_energy_and_motion": "O 99%; stretches W–O symmetrically"}], "optical_modes_by_where_symmetry_allows_them": {"Raman": "7A1g + 9Eg", "infrared": "7A2u + 9Eu", "neither Raman nor infrared": "2A1u + 2A2g"}, "mean_electronic_permittivity_in_PBEsol": null}, "structure": {"cell": {"a": 5.719, "c": 27.394}, "sites": [["Ba", "6c", 0, 0, 0.1336], ["La", "6c", 0, 0, 0.2942], ["Mn", "3a", 0, 0, 0], ["W", "6c", 0, 0, 0.4202], ["O", "18h", 0.1517, 0.8483, 0.6277], ["O", "18h", 0.1655, 0.8345, 0.4513]], "relaxed_in": "r²SCAN+U (U = 1.7 eV on Mn and 3 eV on W)", "starting_structure": "a calculated one from the Materials Project"}, "ground_state": {"method": "r²SCAN+U", "program": "dft", "energy_above_hull_meV_per_atom": 41, "magnetic_order": "antiferromagnetic"}, "notes_on_the_results": {"notes": ["By the unsettled areas, the line of largest area above 50 cm⁻¹, at 730 cm⁻¹ and of symmetry A1g, has an efficiency of 51652 × 10⁻⁹ per cm and steradian, and 60% of the area of all the lines above 50 cm⁻¹. Together, they have 85414 × 10⁻⁹ per cm and steradian.", "In the vibration at 730 cm⁻¹, with the largest move of an atom taken as 0.1 Å, the first-order changes of length include −0.05 to +0.11 Å for W–O (1.85 to 2.00 Å long, and changing most at 2.00), −0.10 Å for Mn–O (2.09 Å long) and 0.00 to +0.04 Å for Ba–O (2.79 to 3.16 Å long, and changing most at 2.79).", "For the three strongest lines by the unsettled areas, the sites with at least 15% of the kinetic energy are: O1 (78%) and O2 (17%) in the A1g line at 730 cm⁻¹; O2 (79%) and O1 (20%) in the A1g line at 845 cm⁻¹; O1 (92%) in the Eg line at 541 cm⁻¹. An element's sites are numbered in the structure's order.", "With a least direct gap of only 0.63 eV in PBEsol, the Raman strengths are rough, and in our test a gap of 1.2 eV gave ZnO the wrong strongest line. They grow fast as a gap narrows, so any error in the gap shows in them, and a laser of 2.33 eV that is near the real gap, or above it, gives other strengths, by resonance.", "An imaginary frequency means that in r²SCAN+U the crystal would distort along that vibration. Moving the atoms along the vibration at 198i cm⁻¹ would lower the space group to R-3.", "An imaginary mode, A2g at 198i cm⁻¹, isn't Raman-active, and so isn't among the lines.", "Its harmonic spectrum, by frozen waves, has a mode of 198i cm⁻¹ at Γ, so the crystal may distort at 0 K, and all of this is for the undistorted structure."]}, "run_times": {"this_property": ["r²SCAN+U finite-difference Γ-point phonons with their ground state (38 atoms, 36 k-points, spin-polarised): 72 min on 16 vCPUs (AMD EPYC).", "PBEsol single point, 2 runs (38 atoms, 16 k-points, spin-polarised): 26 to 39 s each on 4 vCPUs.", "PBEsol single point (38 atoms, 80 k-points, spin-polarised): 14 s on 16 vCPUs (AMD EPYC).", "PBEsol DFPT Raman tensors and χ⁽²⁾ with their ground state, 2 runs (38 atoms, spin-polarised): 87 min (16 k-points, 72-point k-mesh for the field's response in a reduced basis) and 7.9 h (108 k-points, 360-point k-mesh for the field's response in a reduced basis) on 32 vCPUs.", "PBEsol single point with band energies, 2 runs (38 atoms, 80 k-points, spin-polarised): 29 s (bands at 33 k-points) and 92 s (bands at 97 k-points) on 16 vCPUs (AMD EPYC).", "Together these used 318 vCPU-hours."]}}